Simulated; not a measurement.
{"formula": "Pd2HfGa", "space_group": "Pmmn", "property": "orbital make-up of the electronic states", "method": {"name": "r²SCAN, with Löwdin's projections of the states", "program": "our DFT code", "known_error": "In our tests on 61 crystals, our DFT code and VASP agreed within 0.05 eV on a centre and 1 point on a share nine times in ten, but another choice of orbitals often changes a share by 10 to 60% of itself, and typically moves a centre by 0.1 eV, or by 0.3 for an early metal's d and 0.7 for a metal's p."}, "notes": ["Our DFT code projects the states on free atoms' orbitals, made orthogonal by Löwdin's method, and our own script averages over energy, so counts and shares are approximate.", "A shell's centre is the mean energy of the middle 80% of its filled states, over all its element's atoms, and its marks are the means around their 10% and 90% points. Its count includes its share of the bonds, so a formally empty shell has one too.", "Energies are from the Fermi level, and states are counted down to −12 eV, or −17 for Hf 5d, Ga 4s and Ga 4p. A shell may have gaps between its marks, so its centre is a mean and needn't be a level. Weight in a distant band can pull a mark far out, and the centre too.", "Densities of states are of both spins, and are converged to about 5%, except beside narrow peaks and in dips. Those at the Fermi level are averaged over about 0.1 eV, so beside a steep edge they take in its tail.", "The rest of the states lies in shells that aren't named, such as most elements' outer s, or in no orbital, as between the atoms. Most metals' empty p shells aren't projected on, so their neighbours' counts and shares take in part of that weight.", "These states are calculated without spin–orbit coupling, which would split Hf 5d."], "values": {"filled_shells": {"Pd 4d": {"electrons_per_atom": 9.2, "centre_eV": -3.85, "lower_mark_eV": -5.3, "upper_mark_eV": -2.2}, "Hf 5d": {"electrons_per_atom": 2.9, "centre_eV": -3.1, "lower_mark_eV": -6.4, "upper_mark_eV": -0.5}, "Ga 4s": {"electrons_per_atom": 1.1, "centre_eV": -7.15, "lower_mark_eV": -8.9, "upper_mark_eV": -2.1}, "Ga 4p": {"electrons_per_atom": 2.5, "centre_eV": -3.32, "lower_mark_eV": -6.0, "upper_mark_eV": -0.5}}, "states_at_the_fermi_level_per_eV_per_atom": 0.58, "mean_states_per_eV_per_atom_in_ranges_from_the_fermi_level": {"−1.5 to 0 eV": 0.44, "−0.3 to 0 eV": 0.45, "0 to 0.3 eV": 0.55, "0 to 1.5 eV": 0.41}, "shares_at_the_fermi_level_percent": {"Pd 4d": 33, "Hf 5d": 33, "Ga 4p": 25, "Ga 4s": 2, "the rest": 8}, "states_at_the_fermi_level_per_eV_per_atom_of_its_element": {"Pd 4d": 0.39, "Hf 5d": 0.76, "Ga 4s": 0.039, "Ga 4p": 0.58}}, "structure": {"origin_choice": 2, "cell": {"a": 4.723, "b": 5.732, "c": 4.747}, "sites": [["Pd", "4e", 0.25, 0.5029, 0.1811], ["Hf", "2a", 0.25, 0.25, 0.6767], ["Ga", "2b", 0.25, 0.75, 0.6982]], "relaxed_in": "r²SCAN", "starting_structure": "a calculated one from the Alexandria database"}, "ground_state": {"method": "r²SCAN", "program": "our DFT code", "energy_above_hull_meV_per_atom": 29, "magnetic_order": "none"}, "notes_on_the_results": {"notes": ["Within 1.5 eV of the Fermi level the density of states, per eV and atom and averaged over about 0.1 eV, is highest (0.62) at +0.05 eV. Within 1.5 eV of the Fermi level it is lowest (0.22) at +0.65 eV.", "The remaining notes are on the crystal's structure and ground state.", "Another structure of this formula, one from Alexandria in space group P6_3/mmc, lies 15 meV per atom below the crystal."]}, "run_times": {"this_property": ["Our DFT code, r²SCAN single point with density of states (8 atoms, 384 k-points, 2,352-point k-mesh for the density of states): 39 s on 16 vCPUs (Intel Xeon)."]}}